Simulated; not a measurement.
{"formula": "Eu2Sc2Ge2O", "space_group": "I4/mmm", "property": "electric field gradients and quadrupole couplings", "method": {"name": "r²SCAN", "program": "dft", "known_error": "In our tests on 74 crystals, none a known magnet or with a U, 83 quadrupole couplings lay typically 10% from the measured ones, but small ones can be far off, and in four salts with nearly degenerate d orbitals Fe's Mössbauer splittings were mostly 1.6 to 3 times too large."}, "notes": ["The gradients are for atoms at rest. Vzz is the tensor's principal value of largest size. A coupling is the size of eQVzz/h, for the isotope's tabulated quadrupole moment Q (Stone, IAEA, INDC(NDS)-0833, 2021).", "Spin–orbit coupling is left out, which can move the gradients at and beside Eu. In our tests it moved some heavy elements' by next to nothing, and Bi's in Bi₂Se₃ by over half.", "We haven't compared a gradient at Eu with measurement, so the known error doesn't cover it.", "The gradients are those of the magnetic state, whose order, uneven filling of the orbitals or slight distortion can give a site a gradient or an asymmetry that the structure's symmetry forbids. Where it makes a site's atoms differ, the largest is given. An NQR line leaves out the hyperfine field of that order, which would split it.", "The remaining notes are on the crystal's structure and ground state.", "r²SCAN can make the volume of a compound of divalent Eu 5% too small. It also binds trivalent Eu too weakly, by about 0.6 eV for each Eu atom beyond its usual error, in our test against measurement.", "r²SCAN can choose the wrong magnetic order in a metal."], "caution": "Some of these results are doubtful; see the notes after them.", "structure": {"cell": {"a": 4.351, "c": 15.887}, "sites": [["Eu", "4e", 0, 0, 0.1712], ["Sc", "4c", 0, 0.5, 0], ["Ge", "4e", 0, 0, 0.3777], ["O", "2a", 0, 0, 0]], "relaxed_in": "r²SCAN", "starting_structure": "a guess, made by putting other elements into another crystal's structure, and relaxing or resizing it with learned potentials"}, "values": {"sites": {"Eu": {"Vzz_1e21_V_per_m2": 2.44, "asymmetry": 0.0, "isotope": "151Eu", "quadrupole_coupling_size_MHz": 53.2, "highest_NQR_line_MHz": 16.0}, "Sc": {"Vzz_1e21_V_per_m2": -2.3, "asymmetry": 0.22, "Vzz_axis": "at right angles to c (towards a neighbouring O)", "isotope": "45Sc", "quadrupole_coupling_size_MHz": 12.2, "highest_NQR_line_MHz": 2.61}, "Ge": {"Vzz_1e21_V_per_m2": -0.89, "asymmetry": 0.0, "isotope": "73Ge", "quadrupole_coupling_size_MHz": 4.2, "highest_NQR_line_MHz": 0.699}, "O": {"Vzz_1e21_V_per_m2": 0.54, "asymmetry": 0.0, "isotope": "17O", "quadrupole_coupling_size_MHz": 0.337, "highest_NQR_line_MHz": 0.101}}}, "ground_state": {"method": "r²SCAN", "program": "dft", "energy_above_hull_meV_per_atom": 0, "magnetic_order": "ferromagnetic", "kind_of_order_is_decided_in_this_method": false}, "notes_on_the_results": {"notes": ["At Eu, Ge and O, a coarser mesh of k-points may change the gradient by up to a quarter, or by 0.04 × 10²¹ V/m² where it is small.", "The remaining notes are on the crystal's structure and ground state.", "The magnetic order is undecided, since the lowest states are too close to rank with confidence.", "r²SCAN puts europium's filled 4f states too high, which often closes a gap, and then makes its magnetic order unreliable. In that functional the crystal's electrons nearly fill whole bands, so the real one may well be a semiconductor."]}, "run_times": {"this_property": ["r²SCAN single point with electric field gradients, 2 runs (7 atoms, spin-polarised): 41 s (1,600 k-points) and 83 s (2,700 k-points) on 16 vCPUs (Intel Xeon)."]}}